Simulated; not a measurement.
{"formula": "ZnAl2Se4", "space_group": "I-4", "property": "point defect", "of": {"defect": "Zn vacancy"}, "method": {"name": "r²SCAN supercell at one k-point, searched from several starting structures in PBEsol, corrected for its size, and set against HSE06's band edges", "program": "VASP 6.6.1, with our DFT code for the band edges and the permittivity, and pydefect 0.10.1 for the correction", "known_error": "This sort of defect wasn't checked systematically, but donors' levels deeper than 0.1 eV were 0.4 eV from measured ones on average, and anion vacancies' 0.6 eV, and localised holes were up to 0.8 eV too deep; formation energies were 0.5 eV off for Schottky and Frenkel pairs, nearly all in halides, and a like calculation of neutral oxygen vacancies was 0.8 eV off."}, "notes": ["Charges from +4 to −2 were calculated, in a supercell of 56 atoms whose images lie 11.1 Å apart. There, at one mean-value k-point, away from Γ, VASP relaxed 36 defect structures with PBEsol, and then, with r²SCAN, the best at each charge that the defect held. A relaxation stops, often at its first step in the second functional, once it is predicted to gain under 4 meV more in the first or 8 meV in the second, and that gain is counted. One that runs out of steps may have up to 50 meV left. The size correction (after Kumagai and Oba) uses a static permittivity of 8.3 to 8.4 by axis.", "At a charge of 0 or above, the vacancy's holes can bond the anions around it in many ways. So further starting structures brought those anions together, or moved one towards the empty site. The most promising new structures, if any, were also relaxed in r²SCAN, and count where it finds them clearly lower. A still lower one isn't ruled out.", "The remaining notes are on the crystal's structure and ground state.", "The gap in r²SCAN is typically 20 to 30% too narrow, by our tests."], "caution": "Some of these results are doubtful; see the notes after them.", "values": {"host_band_gap_eV": 3.3, "stable_charges": null, "transition_levels": [{"charges": "0/-1", "above_valence_band_eV": null, "below_conduction_band_eV": null}, {"charges": "-1/-2", "above_valence_band_eV": 1.49, "below_conduction_band_eV": 1.81, "kind": "hole localised at the defect"}], "formation_energy_with_fermi_level_at_valence_band_top_eV": {"+2": 1.12, "0": null, "-1": 2.51, "-2": 4.0}, "formation_energy_with_fermi_level_in_mid_gap_eV": 0.7, "growth_for_these_energies": {"favours_the_defect": "most", "chemical_potentials_from_elements_at_0_K_eV": {"Zn": -1.91}, "in_equilibrium_with": ["elemental Se", "solid Al₂Se₃ from the Materials Project"]}, "opposite_growth": {"chemical_potentials_from_elements_at_0_K_eV": {"Zn": 0.0}, "in_equilibrium_with": ["elemental Zn"], "adds_to_formation_energy_eV": 1.91}, "unpaired_electrons": {"-1": 1, "-2": 0}, "capture_of_a_carrier": {"charge_before": -1, "captures": "electron", "zero_phonon_line_eV": 1.81, "relaxation_energy_eV": 0.37, "mean_phonon_energy_meV": 35, "huang_rhys_factor": 10.7, "classical_barrier_to_nonradiative_capture_eV": 1.4, "emission_peak_if_radiative_eV": 1.44, "emission_width_at_300_K_eV": 0.35}}, "structure": {"cell": {"a": 5.571, "c": 10.909}, "sites": [["Zn", "2a", 0, 0, 0], ["Al", "2b", 0, 0, 0.5], ["Al", "2c", 0, 0.5, 0.25], ["Se", "8g", 0.2385, 0.2511, 0.6313]], "relaxed_in": "r²SCAN", "starting_structure": "a measured one from the Crystallography Open Database"}, "ground_state": {"method": "r²SCAN", "program": "our DFT code", "energy_above_hull_meV_per_atom": 0, "magnetic_order": "none"}, "notes_on_the_results": {"notes": ["Aligned by the mean electrostatic potential, HSE06's valence-band top lies 0.33 eV below r²SCAN's, and its conduction-band bottom 0.10 eV above r²SCAN's, whose gap is 2.87 eV with the supercell's settings. Unless it is said below, a deep level stays put while those edges move, so its depth changes by that edge's shift.", "The level (0/−1) isn't given: a further hole may well be held like the one before it, but this method can't show how deeply. At the level (−1/−2) the hole is localised on a pair of Se that were 3.90 Å apart. Its energy is taken from the orbital that it empties, in the distorted cell with that orbital filled, since r²SCAN would spread it out, and moves with the valence-band top from r²SCAN to HSE06.", "At a charge of −2, its 4 nearest Se (at first 2.47 Å away) move about 0.1 Å inwards. At a charge of +2, one Se atom nearby moves 3.0 Å, into the empty site, and then has 3 Se at 2.51 to 2.64 Å. At a charge of −1 the defect has the localised hole. It is shared by two Se, which close from 3.90 to 3.51 Å and hold 44% and 37% of its orbital.", "At a charge of −1 the defect can capture an electron from the conduction-band bottom, which frees 1.81 eV. The atoms then move, by 4.0 amu^½ Å in mass-weighted distance, and give 0.37 eV to phonons, so the emission peaks at 1.44 eV. Of that relaxation, 0.07 eV is the correction for the cell's size, mostly for the ions' polarisation beyond it. The motion and its forces are only those within the cell. By the forces that set off that motion, the phonons' mean energy is 35 meV, and so the Huang–Rhys factor is 11. That makes the band 0.27 eV wide at half its height in the cold, and 0.35 eV at 300 K. The two states' parabolas cross 1.4 eV up, which is the classical barrier to capture without light. Any error in HSE06's gap passes into these energies. Stiff modes rule the phonons' mean energy, so the Huang–Rhys factor is a lower bound. In our tests in GaN, this method's emission peaks were 0.15 to 0.9 eV too low.", "These further numbers aren't settled. A state at a charge of 0 isn't counted, since this method can't put a further, loosely held hole on the same footing as the trapped first one. If it is counted, then by r²SCAN's own states, at +4, +3, +2, +1, 0, −1 and −2, without the trapped one, (+2/0) lies 0.34 eV above the valence-band top, and (0/−1) lies 0.88 eV above the valence-band top.", "By this method a hole also traps itself in the perfect crystal, by 0.16 eV, so no more than the rest of its depth binds it to the defect. Whether a charge more positive than 0 is stable isn't known, since that turns on an energy that this method can't give.", "These numbers aren't settled, and are only for information. The charges that came out stable are +2, −1 and −2. With the Fermi level at the valence-band top, the formation energy came out at 2.26 eV or less at a charge of 0. A bound isn't a run's energy, but that of the next charge with a weakly bound carrier added. Counted from the valence-band top, the runs put the level (+2/−1) at 0.47 eV.", "With the Fermi level less than 1.30 eV below the conduction-band bottom its energy is below zero, so it would form until it had pushed the Fermi level back.", "At a charge of +2 it has in effect become Se on Zn's site beside a vacancy of Se. No barrier to that change was calculated, so a plain vacancy may persist, with other levels. Only the nearest neighbours are listed, so longer bonds may be left out. HSE06 often makes so wide a gap too narrow, by a few tenths of an eV or, in the widest, by over 2 eV, so levels may lie further from one edge or both than is given, and one just inside the true gap may be missed. The edges' error also passes into the formation energies of charged states, and of those with a shallow or localised carrier.", "The remaining notes are on the crystal's structure and ground state.", "Only estimates put some other structures of this formula higher, so one may still be lower. They rest partly on a stored DFT result in our DFT code's r²SCAN+rVV10, shifted by a fit to the scale of our DFT code's r²SCAN, and partly on a structure that a learned potential relaxed, and DFT didn't."]}, "run_times": {"this_property": ["Our DFT code, r²SCAN single point (7 atoms, 4×4×4 k-mesh): 7 s on 4 vCPUs (Intel Xeon 6975P-C).", "Our DFT code, HSE06 single point with band energies (7 atoms, 4×4×4 k-mesh, bands at 2 k-points): 39 s on 16 vCPUs (Intel Xeon).", "Our DFT code, r²SCAN single point with band energies (7 atoms, 128 k-points, bands at 4 k-points): 8 s on 4 vCPUs (Intel Xeon 6975P-C).", "Our DFT code, r²SCAN DFPT Γ-point phonons, permittivity and Born charges with their ground state (7 atoms, 5×5×5 k-mesh, further k-points of its own for the field's response): 28 s on 16 vCPUs (AMD EPYC).", "pydefect, finite-size charge corrections, 41 runs: 1 to 5 s each on 4 vCPUs (AMD EPYC), summing to 1.9 min.", "Its runs, timed or not, include those on the perfect crystal, and any on an element, but not those behind its hull of competing phases."]}}